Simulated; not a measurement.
{"formula": "NiMoO4·H2O", "space_group": "C2/c", "property": "altermagnetism and spin splitting", "method": {"name": "r²SCAN+U (U = 2.4 eV on Ni and 2.7 eV on Mo)", "program": "dft", "known_error": "Its classing of a given order agreed with a second analysis for all 137 antiferromagnets in our tests, and r²SCAN overstated the largest splitting by 40% in the one metal that we set against photoemission (Yang et al., arXiv:2405.12575)."}, "notes": ["These values belong to the calculated collinear order, which may well not be the real one, and another order would have others.", "In the calculated order, spins are opposed in all of the Ni–Ni pairs at 3.89 Å and in none at 5.54 Å. The real crystal's pattern can be another.", "The remaining notes are on the crystal's structure and ground state.", "In our tests on oxides of divalent Mn or Ni, the gap in r²SCAN with a U was mostly too narrow, by up to 1.8 eV.", "r²SCAN+U can choose the wrong magnetic order, or give one to a crystal that really has none."], "caution": "Some of these results are doubtful; see the notes after them.", "structure": {"cell": {"a": 7.071, "b": 8.534, "c": 7.778, "beta": 117.77}, "sites": [["Ni", "4a", 0, 0, 0], ["Mo", "4e", 0, 0.3193, 0.25], ["O", "4e", 0, 0.8806, 0.25], ["O", "8f", 0.1244, 0.2041, 0.1412], ["O", "8f", 0.202, 0.435, 0.4292], ["H", "8f", 0.1249, 0.1898, 0.8062]], "relaxed_in": "r²SCAN+U (U = 2.4 eV on Ni and 2.7 eV on Mo)", "starting_structure": "a calculated one from the Open Quantum Materials Database"}, "values": {"is_altermagnet": true, "largest_spin_moment_within_a_sphere_μB": 1.7, "wave_type": "d", "mean_splitting_in_the_top_1_eV_of_filled_states_eV": 0.071, "mean_splitting_in_the_bottom_1_eV_of_empty_states_eV": 0.072, "largest_splitting_in_those_filled_states_eV": 0.369, "is_clearly_below_other_sorts_of_order": false, "best_other_order_less_best_altermagnet_meV_per_magnetic_atom": 0.4}, "ground_state": {"method": "r²SCAN+U", "program": "dft", "energy_above_hull_meV_per_atom": 7, "magnetic_order": "antiferromagnetic"}, "notes_on_the_results": {"notes": ["It is an altermagnet, of d-wave type. No translation or inversion takes one spin's atoms to the other's, but a twofold rotation does. So the two spins' bands are split, with a sign that changes across two surfaces through Γ. Of the orders that were searched, the best that isn't an altermagnet lies within 0.5 meV per Ni of it, which is too close to rank. That compares the best order of each sort on the structure and k-points of the search's rougher runs, and so leaves out what each gains by relaxing. An order that alternates from cell to cell is no altermagnet. For each of the 5 distinct ways to double the cell, the one that is most like this order was also run, with no atom moved from this order's own relaxed structure. The lowest of those, which alternates across the (110) planes, lies within 0.5 meV per Ni of it, which is too close to rank. The energy that is given for the best other order counts the lowest of the doubled cells too.", "The splittings leave out spin–orbit coupling, and are between each band and the same band of the other spin at its k-point. A mean splitting is over a mesh of 1,009 k-points that is skewed to keep off the planes where symmetry allows no splitting. The largest splitting found in the top 1 eV of the filled states is 0.37 eV, between −0.39 and −0.03 eV from the valence top, at a point near k = (0.33, 0.67, −0.08). Bands are paired in order of energy, which understates a splitting where they cross. Here k is in the reciprocal axes of the conventional cell."]}, "run_times": {"this_property": ["r²SCAN+U single point with band energies, 2 runs (18 atoms, 175 k-points, bands at 252 k-points, spin-polarised): 49 to 82 s each on 16 vCPUs (Intel Xeon).", "r²SCAN+U single point, 6 runs (spin-polarised): from 12 s (18 atoms, 128 k-points) to 70 s (36 atoms, 64 k-points) on 16 vCPUs, summing to 3.9 min.", "Together these used 97 vCPU-minutes."]}}